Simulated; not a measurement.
{"formula": "CuTcO4Br", "space_group": "P-1", "property": "band gap", "method": {"name": "HSE06, without phonons or spin–orbit coupling", "program": "dft", "known_error": "In our tests on nine magnetic oxides of copper, HSE06's gap was always wider than the measured one, by 1.4 eV on average."}, "notes": ["Whether the gap is direct is judged in the zone of the magnetic cell, which is twice as large as the crystal's primitive cell and folds its bands.", "The remaining notes are on the crystal's structure and ground state.", "A non-collinear magnetic order, of which none was calculated, may be lower.", "r²SCAN can choose the wrong magnetic order, or give one to a crystal that really has none."], "values": {"band_gap_eV": 1.92, "gap_type": "indirect", "least_direct_gap_eV": 2.02, "sizes_of_the_largest_moments_within_atomic_spheres_μB": {"Cu": 0.68}}, "structure": {"cell": {"a": 6.354, "b": 6.451, "c": 6.709, "alpha": 108.07, "beta": 102.98, "gamma": 102.37}, "sites": [["Cu", "2i", 0.1381, 0.3071, 0.1098], ["Tc", "2i", 0.2695, 0.315, 0.6478], ["O", "2i", 0.1111, 0.3535, 0.8298], ["O", "2i", 0.1498, 0.3701, 0.4189], ["O", "2i", 0.2725, 0.0427, 0.5647], ["O", "2i", 0.4556, 0.5042, 0.2209], ["Br", "2i", 0.2494, 0.9177, 0.0191]], "relaxed_in": "r²SCAN", "starting_structure": "a calculated one from the Alexandria database"}, "ground_state": {"method": "r²SCAN", "program": "dft", "energy_above_hull_meV_per_atom": 31, "band_gap_eV": 0.71, "magnetic_order": "antiferromagnetic"}, "notes_on_the_results": {"notes": ["The remaining notes are on the crystal's structure and ground state.", "The crystal's relaxation began in space group C2/m with 14 atoms in the primitive cell, and didn't keep that symmetry."]}, "run_times": {"this_property": ["HSE06 single point with band energies (28 atoms, 18 k-points, bands at 8 k-points, spin-polarised): 3.0 min on 16 vCPUs (Intel Xeon)."]}}